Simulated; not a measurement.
{"formula": "WCo2Rh", "space_group": "Amm2", "property": "relaxed structure and formation energy", "method": {"name": "r²SCAN", "program": "dft", "known_error": "On magnetic metals in our tests, it missed measured formation enthalpies by 0.08 eV per atom and volumes by 2% on average. Its competing phases and elements may have used any of our builds. Put on one zero, their energies agreed within 0.13 meV per atom in nine of ten, but about one magnetic run in fifty ended in another state."}, "notes": ["A learned potential took the relaxation's first steps, and DFT finished it. No distortion of lower symmetry was looked for, except any that an order of spins or orbitals brings, so the crystal may be unstable against one.", "The values with spin–orbit coupling rest on a further run, with no atom moved and the spins started along c. All the others leave it out.", "The hull is built from a list of measured and predicted phases of these elements, in the same method. Most of those were relaxed by a learned potential and then loosely by DFT, which in a few left the potential's cell as it was.", "In our tests the cohesive energies of 22 transition metals missed by 0.4 eV per atom on average, and a compound carries its elements' errors in proportion.", "The states at the Fermi level are averaged over about 0.1 eV.", "A label such as W1 counts that element's sites, in the structure's order.", "The formation energy is relative to bcc W, ferromagnetic fcc Co (lower in r²SCAN than its usual form) and fcc Rh.", "Our list of phases has no other structure of this formula, so none was compared.", "r²SCAN puts the magnetic metals Cr, Fe and Co too low in energy beside many of their compounds, so one that has been made can seem unstable, most of all where that element is among its competing phases. In our tests, the formation energies of CoSb, Co₂P, Zr₂Co, HfCo₂, FeGe, FeSi and Cr₃Si lay about 0.1 to 0.2 eV per atom above measured ones, but those of Pt's alloys with Cr or Fe (CrPt₃, FePt, FePt₃ and Fe₃Pt) lay about as far below.", "r²SCAN can give a metal moments that are too large, or that the real one lacks, and can choose the wrong order."], "values": {"formation_energy_eV_per_atom": -0.009, "energy_above_hull_meV_per_atom": 90, "cohesive_energy_eV_per_atom": 5.72, "band_gap_eV": 0.0, "states_at_fermi_level_per_eV_per_atom": 0.51, "unenhanced_sommerfeld_coefficient_mJ_per_K2_per_mol_of_atoms": 1.21, "density_g_per_cm3": 13.37, "volume_Å3_per_atom": 12.56, "magnetic_order": "antiferromagnetic", "kind_of_order_is_decided_in_this_method": true, "net_moment_μB_per_formula_unit": 0.0, "formation_energy_with_spin_orbit_eV_per_atom": -0.002, "band_gap_with_spin_orbit_eV": 0.0, "states_at_fermi_level_with_spin_orbit_per_eV_per_atom": 0.52, "dimensions_of_bonding": 3, "is_polar": true, "nearest_neighbours_Å": {"W–Co": 2.53, "Co–Rh": 2.57}, "neighbours": {"W1": "8 Co at 2.53 to 2.71 Å and 4 Rh at 2.64 Å [anticuboctahedron]", "W2": "8 Co (2 at 2.59, 4 at 2.60 and 2 at 2.63 Å) and 4 Rh (2 at 2.62 and 2 at 2.63 Å) [anticuboctahedron]", "Co1": "4 Rh at 2.59 Å, 4 W (2 at 2.59 and 2 at 2.63 Å) and 4 Co (2 at 2.61 and 2 at 2.64 Å) [anticuboctahedron]", "Co2": "4 W (2 at 2.57 and 2 at 2.63 Å), 4 Rh (2 at 2.57 and 2 at 2.67 Å) and 4 Co at 2.58 Å [anticuboctahedron]", "Co3": "4 W (1 at 2.53, 2 at 2.60 and 1 at 2.71 Å), 6 Co at 2.58 to 2.65 Å and 2 Rh at 2.60 Å [anticuboctahedron]", "Rh": "6 Co at 2.57 to 2.67 Å, 2 Rh at 2.58 and 2.67 Å and 4 W (1 at 2.62, 1 at 2.63 and 2 at 2.64 Å) [anticuboctahedron]"}, "shortest_distances_of_other_pairs_Å": {"W–W": 3.66}, "lowest_mixture_of_other_formulas": [{"formula": "Co", "share_of_atoms": 0.5}, {"formula": "WRh2", "space_group": "Pnma", "share_of_atoms": 0.375, "formation_energy_eV_per_atom": -0.264, "structure_is_from": "Alexandria"}, {"formula": "W", "share_of_atoms": 0.125}], "energy_above_that_mixture_meV_per_atom": 90}, "structure": {"cell": {"a": 4.219, "b": 5.251, "c": 9.073}, "sites": [["W", "2a", 0, 0, 0], ["W", "2b", 0.5, 0, 0.3419], ["Co", "2a", 0, 0, 0.5077], ["Co", "2b", 0.5, 0, 0.838], ["Co", "4d", 0, 0.2478, 0.7603], ["Rh", "4e", 0.5, 0.2453, 0.5928]], "relaxed_in": "r²SCAN", "before_relaxation": {"source": "a calculated one from the Open Quantum Materials Database", "space_group": "Amm2", "cell": {"a": 4.178, "b": 5.272, "c": 9.153}, "sites": [["W", "2a", 0, 0, 0], ["W", "2b", 0.5, 0, 0.3428], ["Co", "2a", 0, 0, 0.508], ["Co", "2b", 0.5, 0, 0.8391], ["Co", "4d", 0, 0.2445, 0.7627], ["Rh", "4e", 0.5, 0.2446, 0.5953]]}}, "run_times": {"relaxation_and_ground_state": ["The learned potential PET-OMat, first guess at the structure, which DFT may not use (8 atoms): 7 s on 4 vCPUs (Intel Xeon).", "r²SCAN single point, 6 runs (8 atoms): from 17 s (96 k-points, spin-polarised) to 48 s (504 k-points, spin-polarised, light settings) on 4 vCPUs (Intel Xeon), summing to 3.4 min.", "r²SCAN single point, 13 runs (spin-polarised): from 19 s (8 atoms, 504 k-points, light settings) to 76 s (16 atoms, 252 k-points, light settings) on 16 vCPUs (Intel Xeon), summing to 9.4 min.", "r²SCAN relaxation, 4 runs (spin-polarised): from 24 s (8 atoms, 360 k-points, 6 steps) to 48 s (16 atoms, 180 k-points, 5 steps) on 16 vCPUs (Intel Xeon), summing to 2.3 min.", "r²SCAN single point (8 atoms, 504 k-points, spin-polarised, light settings): 2.1 min on 16 vCPUs (Intel Xeon).", "r²SCAN single point with band energies (16 atoms, 432 k-points, bands at 210 k-points, spin-polarised): 92 s on 16 vCPUs (Intel Xeon).", "r²SCAN single point with density of states (16 atoms, 108 k-points, 864-point k-mesh for the density of states, spin-polarised): 40 s on 16 vCPUs (Intel Xeon).", "r²SCAN+SOC single point with density of states (16 atoms, 108 k-points, 864-point k-mesh for the density of states): 2.1 min on 16 vCPUs (Intel Xeon).", "Together these used 5.1 vCPU-hours."]}}